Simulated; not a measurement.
{"formula": "Ca2ZrRh3", "space_group": "Cmmm", "property": "Bader charges", "method": {"name": "r²SCAN, with Bader's analysis of the density", "program": "our DFT code", "known_error": "In our tests on over 100 crystals, our DFT code's and VASP's mean charges of an element differed by 0.01 e in the median, and by about 0.3 e at most, in perchlorates, where our DFT code's match a calculation with all the electrons."}, "notes": ["Sites are numbered by element in the order of the structure's list, and are given only where an element's atoms differ by 0.05 e or more.", "A Bader charge is not an oxidation state: in a salt it's usually smaller, and in an alloy it also counts how the atoms share the space.", "Our own script averages the atoms' charges, and gives any maximum of the density on a bond between two like atoms of a non-metal or metalloid to those atoms.", "Electrons between the atoms, as in an electride, count as an atom's unless the density has a maximum there."], "values": {"mean_charges_e": {"Ca": 1.27, "Zr": 1.62, "Rh": -1.39}, "charges_of_unlike_sites_e": {"Rh1": -1.42, "Rh2": -1.37}, "mean_basin_volumes_Å3": {"Ca": 12.6, "Zr": 13.5, "Rh": 25.0}}, "structure": {"cell": {"a": 4.719, "b": 14.085, "c": 6.835}, "sites": [["Ca", "2a", 0, 0, 0], ["Ca", "2d", 0, 0, 0.5], ["Ca", "4i", 0, 0.3343, 0], ["Zr", "4j", 0, 0.3352, 0.5], ["Rh", "4l", 0, 0.5, 0.2719], ["Rh", "8n", 0, 0.1742, 0.2793]], "relaxed_in": "r²SCAN", "starting_structure": "a calculated one from the Alexandria database"}, "ground_state": {"method": "r²SCAN", "program": "our DFT code", "energy_above_hull_meV_per_atom": 32, "magnetic_order": "none"}, "run_times": {"this_property": ["Our DFT code, r²SCAN single point with Bader charges (12 atoms, 384 k-points): 51 s on 4 vCPUs (AMD EPYC)."]}}